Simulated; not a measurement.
{"series": "The ions of HfMe₃₋ₙ(NMe2)ₙ, in the gas", "what_changes": "the number of Me ligands that NMe2 replaces, n", "about": "These values are gathered from the members' own records, and the series may have further members that aren't given here. A pair of members is compared in the methods that have both. The methods disagree on it if two put it in opposite orders, each by more than any stated margin, and it's otherwise too close to tell if one is within that margin. Signs are counted likewise. A percentage is null where the mean size is within the margin. Agreement between methods doesn't show that they're right.", "quantities": [{"quantity": "the vertical ionisation energy, in eV", "methods_and_checks": ["Single points in PySCF, in a triple-zeta basis with diffuse functions (quadruple zeta for CCSD(T)), on ωB97X-D3(BJ) structures, with a shared spin–orbit shift and, unless the value is vertical, zero-point energy. A member may never have been made. The check that follows covers only the members that are marked as within it. On 24 measured vertical ionisation energies of transition metals' compounds (d⁰ and d¹⁰ halides and oxides, metallocenes and two carbonyls), ωB97M-V is off by a mean of 0.22 eV (2.3%), which passes the limit of 5% that was set beforehand, as do its trends."], "members": [{"member": "HfMe3", "ωB97M-V": 6.52, "PBE0-D3(BJ)": 6.55, "r²SCAN-D4": 6.62, "B2GP-PLYP-D3(BJ)": 6.54, "CCSD(T)": 6.58}, {"member": "HfMe(NMe2)2", "ωB97M-V": 5.77, "PBE0-D3(BJ)": 5.78, "r²SCAN-D4": 5.86, "B2GP-PLYP-D3(BJ)": 5.71}, {"member": "Hf(NMe2)3", "ωB97M-V": 5.41, "PBE0-D3(BJ)": 5.42, "r²SCAN-D4": 5.45, "B2GP-PLYP-D3(BJ)": 5.33}], "agreement": {"margin": 0.05, "all methods": {"on_each_member's_sign": {"agree": 3, "disagree": 0}, "on_each_pair's_order": {"agree": 3, "disagree": 0}}, "PBE0-D3(BJ) against ωB97M-V": {"on_each_member's_sign": {"agree": 3, "disagree": 0}, "on_each_pair's_order": {"agree": 3, "disagree": 0}, "mean_difference": 0.0167, "mean_absolute_difference_as_percent_of_the_mean_size": 0.3, "mean_absolute_difference_in_changes_between_members_as_percent_of_their_mean_size": 1.8}, "r²SCAN-D4 against ωB97M-V": {"on_each_member's_sign": {"agree": 3, "disagree": 0}, "on_each_pair's_order": {"agree": 3, "disagree": 0}, "mean_difference": 0.0767, "mean_absolute_difference_as_percent_of_the_mean_size": 1.3, "mean_absolute_difference_in_changes_between_members_as_percent_of_their_mean_size": 5.4}, "B2GP-PLYP-D3(BJ) against ωB97M-V": {"on_each_member's_sign": {"agree": 3, "disagree": 0}, "on_each_pair's_order": {"agree": 3, "disagree": 0}, "mean_difference": -0.04, "mean_absolute_difference_as_percent_of_the_mean_size": 0.9, "mean_absolute_difference_in_changes_between_members_as_percent_of_their_mean_size": 9.0}}}, {"quantity": "the adiabatic ionisation energy, in eV", "methods_and_checks": ["Single points in PySCF, in a triple-zeta basis with diffuse functions (quadruple zeta for CCSD(T)), on ωB97X-D3(BJ) structures, with a shared spin–orbit shift and, unless the value is vertical, zero-point energy. A member may never have been made. Each ion has the lowest form that any start reached. Other isomers weren't searched for, and may lie lower. The check that follows covers only the members that are marked as within it. On 23 measured adiabatic ionisation energies of transition metals' compounds (small oxides, carbonyls, Cp compounds and three monofluorides), ωB97M-V is off by a mean of 0.22 eV (2.9%), which passes the limit of 5% that was set beforehand, as do its trends."], "members": [{"member": "HfMe3", "ωB97M-V": 6.19, "PBE0-D3(BJ)": 6.17, "r²SCAN-D4": 6.19, "B2GP-PLYP-D3(BJ)": 6.18, "CCSD(T)": 6.27}, {"member": "HfMe(NMe2)2", "ωB97M-V": 5.55, "PBE0-D3(BJ)": 5.56, "r²SCAN-D4": 5.59, "B2GP-PLYP-D3(BJ)": 5.5}, {"member": "Hf(NMe2)3", "ωB97M-V": 5.23, "PBE0-D3(BJ)": 5.24, "r²SCAN-D4": 5.25, "B2GP-PLYP-D3(BJ)": 5.17}], "agreement": {"margin": 0.05, "all methods": {"on_each_member's_sign": {"agree": 3, "disagree": 0}, "on_each_pair's_order": {"agree": 3, "disagree": 0}}, "PBE0-D3(BJ) against ωB97M-V": {"on_each_member's_sign": {"agree": 3, "disagree": 0}, "on_each_pair's_order": {"agree": 3, "disagree": 0}, "mean_difference": 0.0, "mean_absolute_difference_as_percent_of_the_mean_size": 0.2, "mean_absolute_difference_in_changes_between_members_as_percent_of_their_mean_size": 3.1}, "r²SCAN-D4 against ωB97M-V": {"on_each_member's_sign": {"agree": 3, "disagree": 0}, "on_each_pair's_order": {"agree": 3, "disagree": 0}, "mean_difference": 0.02, "mean_absolute_difference_as_percent_of_the_mean_size": 0.4, "mean_absolute_difference_in_changes_between_members_as_percent_of_their_mean_size": 4.2}, "B2GP-PLYP-D3(BJ) against ωB97M-V": {"on_each_member's_sign": {"agree": 3, "disagree": 0}, "on_each_pair's_order": {"agree": 3, "disagree": 0}, "mean_difference": -0.04, "mean_absolute_difference_as_percent_of_the_mean_size": 0.7, "mean_absolute_difference_in_changes_between_members_as_percent_of_their_mean_size": 5.2}}}, {"quantity": "the adiabatic electron affinity, in eV", "methods_and_checks": ["Single points in PySCF, in a triple-zeta basis with diffuse functions (quadruple zeta for CCSD(T)), on ωB97X-D3(BJ) structures, with a shared spin–orbit shift and, unless the value is vertical, zero-point energy. A member may never have been made. Each ion has the lowest form that any start reached. Other isomers weren't searched for, and may lie lower. The check that follows covers only the members that are marked as within it. On 36 measured adiabatic electron affinities of transition metals' compounds (mostly oxides and carbonyls, with only two halides), ωB97M-V is off by a mean of 0.20 eV (9.8%), which passes the limit of 12% that was set beforehand, as do its trends."], "members": [{"member": "HfMe3", "ωB97M-V": 0.42, "PBE0-D3(BJ)": 0.38, "r²SCAN-D4": 0.35, "B2GP-PLYP-D3(BJ)": 0.53, "CCSD(T)": 0.68}, {"member": "HfMe(NMe2)2", "ωB97M-V": 0.17, "PBE0-D3(BJ)": 0.12, "r²SCAN-D4": 0.09, "B2GP-PLYP-D3(BJ)": 0.25}, {"member": "Hf(NMe2)3", "note": "Hf(NMe2)3⁻ holds its electron so weakly that more diffuse functions might bind it markedly more.", "ωB97M-V": 0.11, "PBE0-D3(BJ)": 0.1, "r²SCAN-D4": 0.08, "B2GP-PLYP-D3(BJ)": 0.21}], "agreement": {"margin": 0.05, "all methods": {"on_each_member's_sign": {"agree": 3, "disagree": 0}, "on_each_pair's_order": {"agree": 2, "disagree": 0, "too_close_to_tell": 1}}, "PBE0-D3(BJ) against ωB97M-V": {"on_each_member's_sign": {"agree": 3, "disagree": 0}, "on_each_pair's_order": {"agree": 2, "disagree": 0, "too_close_to_tell": 1}, "mean_difference": -0.0333, "mean_absolute_difference_as_percent_of_the_mean_size": 14.3, "mean_absolute_difference_in_changes_between_members_as_percent_of_their_mean_size": 12.9}, "r²SCAN-D4 against ωB97M-V": {"on_each_member's_sign": {"agree": 3, "disagree": 0}, "on_each_pair's_order": {"agree": 2, "disagree": 0, "too_close_to_tell": 1}, "mean_difference": -0.06, "mean_absolute_difference_as_percent_of_the_mean_size": 25.7, "mean_absolute_difference_in_changes_between_members_as_percent_of_their_mean_size": 16.1}, "B2GP-PLYP-D3(BJ) against ωB97M-V": {"on_each_member's_sign": {"agree": 3, "disagree": 0}, "on_each_pair's_order": {"agree": 2, "disagree": 0, "too_close_to_tell": 1}, "mean_difference": 0.0967, "mean_absolute_difference_as_percent_of_the_mean_size": 41.4, "mean_absolute_difference_in_changes_between_members_as_percent_of_their_mean_size": 9.7}}}, {"quantity": "the peak of the total cross section for ionisation by electrons, in Å²", "methods_and_checks": ["The binary-encounter-Bethe (BEB) model, on PySCF's Hartree–Fock orbitals with its threshold moved to DFT's ionisation energy, or on G₀W₀'s levels from ωB97X-D3(BJ). Both have core potentials beyond Ne. On 1 measured peak cross section of a transition metal's compound, BEB on Hartree–Fock's levels is off by 0.30 Å² (2.0%), but that is too few to judge."], "members": [{"member": "HfMe3", "BEB on Hartree–Fock's levels": 14.4, "BEB on G₀W₀'s levels": 16.2}, {"member": "HfMe(NMe2)2", "BEB on Hartree–Fock's levels": 23.6, "BEB on G₀W₀'s levels": 26.9}, {"member": "Hf(NMe2)3", "BEB on Hartree–Fock's levels": 28.1, "BEB on G₀W₀'s levels": 32.3}], "agreement": {"BEB on G₀W₀'s levels against BEB on Hartree–Fock's levels": {"on_each_member's_sign": {"agree": 3, "disagree": 0}, "on_each_pair's_order": {"agree": 3, "disagree": 0}, "mean_difference": 3.1, "mean_absolute_difference_as_percent_of_the_mean_size": 14.1, "mean_absolute_difference_in_changes_between_members_as_percent_of_their_mean_size": 17.5}}}, {"quantity": "the mean static electronic polarisability, in Å³", "methods_and_checks": ["ωB97M-V without its VV10 term, in PySCF, with all electrons in x2c-TZVPPall and diffuse functions. The polarisability is the electronic part alone, from the dipole in small static fields. The check that follows covers only the members that are marked as within it. On 16 measured polarisabilities (of hydrides, halides, three metallocenes and OsO4), ωB97M-V is off by a mean of 0.31 Å³ (3.6%), which passes the limit of 6% that was set beforehand, as do its trends."], "members": [{"member": "HfMe3", "ωB97M-V": 14.5}, {"member": "HfMe(NMe2)2", "ωB97M-V": 20.9}, {"member": "Hf(NMe2)3", "ωB97M-V": 24.3}]}]}